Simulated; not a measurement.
{"material": "amorphous SiO₂/largely crystalline HfO₂ with an oxide layer of 75% Sr and 25% Li", "family": "dipole layers between amorphous silica and largely crystalline hafnia", "design": {"dopant": "Sr", "codopant": "Li", "share": 25}, "added_cations_1e14_per_cm2": {"Li": 1.81, "Sr": 5.44}, "method": "Learned potentials made this structure. NEP89 quenched the two films, and PET-MAD relaxed them, and then, with every mass set to 25 u, melted the middle of the stack at 5000 K, held it at 3200 K for 4.5 ps, cooled it to 1400 K in 9 ps and then to 100 K, and relaxed it. r²SCAN at 500 eV (PAW, Γ point, dipole correction) then relaxed it for up to 12 steps, towards 0.12 eV/Å. Atoms tagged 0 stayed where the potentials put them, and those tagged 2 moved as one body. The undoped stacks' and crystalline oxides' values were calculated beforehand in the DFT code, with the same PAW files. A threshold shift is the vacuum step of a blank, which is the same stack with a layer of HfO₂, less this stack's.", "check_against_measurements": "This method missed its check: for six elements, differences between mean shifts were 0.32 V off, where 0.25 was allowed and predicting no change gives 0.44. That supports a large change's direction, and not its size. The other quantities are unchecked. No measured shift was compared for Li. Measured with Sr alone, in other stacks: the most negative of five caps of unknown dose (Kirsch et al., Applied Physics Letters, 2008), whose shifts were 0.25 to 0.6 V in size (Sivasubramani et al., VLSI Symposium 2007).", "limits": "There is no silicon channel, gate metal or fixed charge, and the layer was put at the interface by hand. The potentials have no explicit long-range electrostatics. PET-MAD's energies favour large dipoles more than r²SCAN's do, so it probably exaggerates differences between layers. The slab's free faces can set its gap. The melt's height is fixed by an assumed volume for each oxide, which the added thickness mostly repeats.", "note": "This is one small glass. Its step scatters from glass to glass by 0.6 to 1.2 V, depending on the layer, so only the mean of many is a prediction. A state's shares are as the DFT code divides it among the atoms, and another division would give other shares.", "zero_of_the_shifts": "The blank only adds HfO₂ to HfO₂, which should shift nothing, yet its vacuum step lies 0.26 ± 0.05 V from that of the stack with no layer, for an unknown cause. So the zero of these shifts is unsure by about that much, and those from the blank were mostly more negative than the measured ones.", "threshold_shift_of_all_cells_V": {"mean": -1.219, "standard_error": 0.075, "cells": 128, "mean_from_the_stack_with_no_layer": -0.954}, "r2SCAN": {"vacuum_step_hafnia_less_silica_eV": 0.2, "slab_gap_eV": 4.028, "highest_filled_state_shares": {"O": 0.95, "Si": 0.0, "Hf": 0.05, "Li": 0.0, "Sr": 0.0}, "lowest_empty_state_shares": {"O": 0.68, "Si": 0.23, "Hf": 0.0, "Li": 0.03, "Sr": 0.06}, "threshold_shift_V": -0.747, "largest_force_left_eV_per_angstrom": 0.141, "dopants": {"Li": {"effective_coordination_number": 2.52, "oxygen_bond_angstrom": 1.944, "share_of_its_oxygens_on_Si": 0.67, "share_of_its_oxygens_on_Hf": 0.33}, "Sr": {"effective_coordination_number": 5.45, "oxygen_bond_angstrom": 2.511, "share_of_its_oxygens_on_Si": 0.65, "share_of_its_oxygens_on_Hf": 0.54}}, "Si_O_Si_bridges": 41, "oxygens_on_one_Si": 14, "O_O_bonds": 0}, "structure_from_the_learned_potentials": {"cell_angstrom": [10.5, 10.5, 29.0], "elements": "O O Si Si O O O O O Si O O O Si Si Si O O Si O Si O O Si O Si O Si O O O O O O O Si Si O Si O Si Si Si O O O Si Si O Si O O O O Si O O Si O O O O O O Si O O O O O Si O Hf O O O O Hf Hf Hf O O O O O Hf O Hf O Hf O O O O Hf Hf O O Hf O O O Hf Hf Hf O O O O Hf O O Hf O O Hf Hf O O O O O O O O Hf O Hf O O O O Hf O O O Hf Hf O Hf O O Hf O Li O Sr Sr O O O Sr O O Sr O Sr Sr Li", "tags": "010111000101001111101011001110110110000000100001010000011011101101010011221212221111212121112222121211121222112221121122122111121112122122211212111111111111111", "positions_angstrom": [[4.548, 9.423, 6.447], [9.809, 3.464, 9.542], [1.286, 8.733, 9.056], [0.569, 2.482, 9.915], [2.12, 6.211, 14.372], [1.605, 0.192, 13.041], [8.358, 1.677, 8.618], [8.595, 7.397, 7.911], [8.01, 4.345, 7.723], [4.448, 5.518, 10.242], [7.079, 8.586, 5.958], [0.326, 1.457, 11.134], [4.397, 6.359, 8.834], [4.321, 5.8, 7.338], [2.861, 0.011, 14.118], [7.09, 1.339, 15.031], [8.983, 8.678, 10.165], [5.84, 2.475, 15.147], [9.284, 5.818, 11.744], [0.946, 1.65, 8.6], [9.363, 7.35, 9.322], [2.76, 8.645, 8.369], [5.99, 1.449, 9.871], [2.454, 4.644, 14.172], [8.089, 6.135, 5.732], [7.242, 4.876, 6.378], [4.413, 1.127, 16.902], [4.531, 2.342, 9.904], [8.735, 2.159, 19.175], [6.336, 0.711, 5.476], [5.471, 6.12, 11.312], [2.974, 5.647, 10.99], [6.229, 2.314, 7.515], [8.517, 4.72, 12.601], [4.119, 1.945, 11.371], [0.662, 1.818, 6.989], [0.393, 9.435, 6.382], [3.767, 2.085, 8.45], [6.037, 2.273, 5.917], [2.039, 2.406, 6.413], [8.977, 3.139, 8.187], [6.831, 1.205, 8.516], [0.702, 10.474, 11.722], [0.237, 0.528, 6.083], [6.647, 10.227, 7.895], [4.456, 2.57, 5.777], [3.451, 2.866, 7.032], [8.755, 8.73, 11.804], [1.895, 8.942, 5.94], [1.698, 4.692, 11.367], [9.952, 2.892, 6.904], [6.951, 3.549, 5.406], [3.434, 4.455, 7.314], [9.718, 8.455, 5.788], [8.378, 7.651, 6.324], [4.905, 3.968, 9.957], [1.748, 3.53, 10.247], [3.227, 8.516, 6.795], [9.794, 9.871, 12.29], [1.744, 3.998, 12.814], [10.306, 3.187, 17.472], [3.613, 6.975, 6.468], [3.761, 3.539, 16.335], [6.542, 2.25, 17.977], [6.135, 9.835, 6.397], [8.666, 6.157, 10.223], [0.512, 7.299, 9.233], [9.217, 7.295, 12.48], [0.296, 9.447, 7.995], [5.799, 5.492, 6.772], [4.315, 2.157, 15.696], [1.336, 9.528, 10.509], [1.48, 0.216, 22.064], [5.315, 8.97, 21.585], [6.343, 5.387, 17.975], [0.111, 0.22, 23.537], [1.284, 7.196, 20.028], [9.317, 1.966, 23.165], [1.479, 7.216, 22.063], [9.317, 8.964, 23.167], [4.442, 8.955, 17.36], [1.018, 3.718, 19.844], [1.261, 0.246, 20.01], [9.609, 7.495, 18.717], [5.36, 7.219, 23.543], [5.967, 8.672, 16.056], [8.172, 0.216, 23.593], [7.747, 6.941, 18.267], [2.592, 1.966, 21.781], [0.248, 5.618, 19.371], [6.322, 3.71, 20.061], [3.911, 9.566, 13.348], [0.112, 7.219, 23.538], [8.171, 3.716, 23.592], [4.064, 8.965, 23.168], [6.728, 7.216, 22.069], [1.5, 3.826, 15.27], [0.064, 5.472, 21.58], [2.893, 10.489, 17.636], [7.84, 1.966, 21.781], [7.622, 1.774, 13.568], [3.907, 3.696, 19.05], [8.255, 3.57, 17.678], [1.479, 3.716, 22.064], [5.196, 8.885, 19.364], [8.171, 7.215, 23.594], [5.36, 0.218, 23.542], [7.84, 5.467, 21.78], [9.621, 10.401, 18.613], [5.149, 2.099, 19.416], [7.842, 8.965, 21.781], [5.36, 3.718, 23.544], [4.064, 5.466, 23.17], [6.419, 10.338, 14.982], [1.486, 5.516, 17.786], [4.065, 1.965, 23.17], [7.778, 0.548, 18.298], [6.67, 7.289, 19.929], [0.065, 8.97, 21.581], [5.314, 5.471, 21.586], [4.2, 7.13, 19.259], [0.111, 3.717, 23.536], [2.919, 3.717, 23.592], [1.817, 1.693, 17.898], [4.066, 0.16, 19.348], [0.209, 1.874, 19.316], [6.91, 9.062, 17.978], [6.729, 0.215, 22.07], [6.575, 0.286, 19.906], [7.466, 7.257, 16.242], [4.895, 7.294, 15.21], [2.92, 0.216, 23.592], [5.041, 5.312, 19.511], [0.064, 1.971, 21.579], [2.593, 8.966, 21.777], [1.642, 8.968, 17.956], [9.316, 5.466, 23.166], [6.728, 3.716, 22.069], [5.313, 1.971, 21.586], [1.865, 3.638, 17.255], [8.828, 5.169, 18.758], [2.919, 7.216, 23.591], [0.351, 8.968, 19.409], [2.592, 5.466, 21.779], [6.779, 7.312, 10.898], [8.165, 1.39, 16.256], [2.618, 7.363, 16.507], [3.879, 7.193, 13.04], [7.181, 8.882, 11.986], [0.346, 5.546, 11.405], [4.07, 4.573, 13.85], [5.724, 5.055, 15.732], [8.19, 4.358, 15.83], [3.528, 1.514, 14.408], [5.732, 0.235, 12.375], [2.437, 9.957, 15.578], [5.988, 3.722, 12.522], [9.703, 3.106, 14.298], [8.575, 6.115, 15.263]]}, "structure_after_r2SCAN": {"cell_angstrom": [10.5, 10.5, 29.0], "elements": "O O Si Si O O O O O Si O O O Si Si Si O O Si O Si O O Si O Si O Si O O O O O O O Si Si O Si O Si Si Si O O O Si Si O Si O O O O Si O O Si O O O O O O Si O O O O O Si O Hf O O O O Hf Hf Hf O O O O O Hf O Hf O Hf O O O O Hf Hf O O Hf O O O Hf Hf Hf O O O O Hf O O Hf O O Hf Hf O O O O O O O O Hf O Hf O O O O Hf O O O Hf Hf O Hf O O Hf O Li O Sr Sr O O O Sr O O Sr O Sr Sr Li", "tags": "010111000101001111101011001110110110000000100001010000011011101101010011221212221111212121112222121211121222112221121122122111121112122122211212111111111111111", "positions_angstrom": [[4.548, 9.423, 6.447], [9.806, 3.479, 9.532], [1.286, 8.733, 9.056], [0.6, 2.531, 9.893], [2.383, 6.102, 14.248], [1.715, 0.321, 12.994], [8.358, 1.677, 8.618], [8.595, 7.397, 7.911], [8.01, 4.345, 7.723], [4.472, 5.5, 10.235], [7.079, 8.586, 5.958], [0.391, 1.527, 11.112], [4.397, 6.359, 8.834], [4.321, 5.8, 7.338], [3.025, 0.112, 14.004], [7.324, 1.274, 14.628], [9.031, 8.762, 10.124], [6.167, 2.448, 14.94], [9.374, 5.94, 11.797], [0.946, 1.65, 8.6], [9.368, 7.398, 9.329], [2.76, 8.645, 8.369], [6.002, 1.491, 9.866], [2.776, 4.546, 14.048], [8.089, 6.135, 5.732], [7.242, 4.876, 6.378], [4.519, 1.393, 16.886], [4.482, 2.308, 9.907], [8.928, 2.072, 18.857], [6.336, 0.711, 5.476], [5.551, 6.118, 11.222], [2.995, 5.678, 10.953], [6.229, 2.314, 7.515], [8.45, 5.064, 12.75], [3.965, 1.746, 11.258], [0.662, 1.818, 6.989], [0.393, 9.435, 6.382], [3.767, 2.085, 8.45], [6.037, 2.273, 5.917], [2.039, 2.406, 6.413], [8.977, 3.139, 8.187], [6.831, 1.205, 8.516], [0.789, 10.561, 11.702], [0.237, 0.528, 6.083], [6.647, 10.227, 7.895], [4.456, 2.57, 5.777], [3.451, 2.866, 7.032], [8.873, 8.82, 11.781], [1.895, 8.942, 5.94], [1.765, 4.671, 11.364], [9.952, 2.892, 6.904], [6.951, 3.549, 5.406], [3.434, 4.455, 7.314], [9.718, 8.455, 5.788], [8.378, 7.651, 6.324], [4.879, 3.927, 9.992], [1.774, 3.596, 10.154], [3.227, 8.516, 6.795], [9.87, 9.991, 12.26], [1.94, 3.91, 12.752], [10.445, 3.369, 17.406], [3.613, 6.975, 6.468], [4.288, 3.749, 16.113], [6.835, 2.14, 17.54], [6.135, 9.835, 6.397], [8.707, 6.225, 10.275], [0.512, 7.299, 9.233], [9.516, 7.446, 12.417], [0.296, 9.447, 7.995], [5.799, 5.492, 6.772], [4.649, 2.266, 15.531], [1.37, 9.561, 10.486], [1.783, 0.19, 21.632], [5.618, 8.944, 21.153], [6.675, 5.361, 17.582], [0.414, 0.194, 23.105], [1.501, 7.143, 19.619], [9.62, 1.94, 22.733], [1.782, 7.19, 21.631], [9.62, 8.938, 22.735], [4.756, 9.126, 17.002], [1.446, 3.691, 19.459], [1.607, 0.225, 19.522], [9.957, 7.504, 18.085], [5.663, 7.193, 23.111], [6.236, 8.662, 15.685], [8.474, 0.19, 23.161], [8.071, 6.98, 17.821], [2.894, 1.94, 21.349], [0.515, 5.541, 18.95], [6.715, 3.677, 19.553], [3.969, 9.583, 13.21], [0.415, 7.193, 23.106], [8.474, 3.69, 23.16], [4.367, 8.939, 22.736], [7.031, 7.19, 21.638], [2.007, 3.681, 15.237], [0.367, 5.446, 21.148], [3.027, 10.537, 17.486], [8.142, 1.94, 21.349], [7.697, 1.704, 13.128], [4.195, 3.695, 18.717], [8.302, 3.706, 17.693], [1.782, 3.69, 21.632], [5.516, 8.895, 18.952], [8.474, 7.189, 23.162], [5.663, 0.192, 23.11], [8.143, 5.441, 21.348], [9.95, 10.418, 18.18], [5.444, 1.98, 18.967], [8.145, 8.939, 21.349], [5.663, 3.692, 23.112], [4.366, 5.44, 22.738], [6.528, 10.336, 14.63], [1.862, 5.493, 17.466], [4.367, 1.939, 22.738], [8.105, 0.511, 17.829], [6.946, 7.27, 19.502], [0.368, 8.944, 21.149], [5.616, 5.445, 21.154], [4.513, 7.096, 18.725], [0.414, 3.691, 23.104], [3.222, 3.691, 23.16], [1.896, 1.728, 17.45], [4.34, 0.133, 19.104], [0.41, 1.89, 18.934], [7.234, 9.016, 17.57], [7.032, 0.189, 21.638], [6.855, 0.236, 19.451], [7.725, 7.213, 15.8], [5.118, 7.289, 14.934], [3.222, 0.19, 23.16], [5.374, 5.333, 19.103], [0.367, 1.945, 21.147], [2.896, 8.94, 21.345], [1.976, 8.885, 17.67], [9.619, 5.44, 22.734], [7.031, 3.69, 21.638], [5.616, 1.945, 21.154], [2.514, 3.661, 17.257], [9.02, 5.305, 18.683], [3.221, 7.19, 23.159], [0.595, 8.918, 19.003], [2.895, 5.44, 21.347], [6.911, 7.257, 10.974], [8.484, 1.14, 15.768], [3.008, 7.306, 16.33], [3.956, 7.22, 12.88], [7.297, 8.835, 12.004], [0.37, 5.45, 11.464], [4.351, 4.51, 13.568], [6.156, 5.119, 15.287], [8.47, 4.292, 15.774], [3.834, 1.55, 14.293], [5.762, 0.199, 12.176], [2.584, 10.108, 15.459], [6.35, 3.711, 12.307], [10.242, 2.832, 14.939], [8.826, 5.926, 14.762]]}, "run_times": ["melt and quench of 2 cells with the learned potential PET-MAD, 64 runs (159 atoms): 2,457 to 6,247 s each on 4 vCPUs (AMD EPYC, Intel Xeon).", "r²SCAN relaxation, 128 runs (159 atoms): 148 to 805 s each on 16 vCPUs (AMD EPYC, Intel Xeon).", "HSE06 single point, 4 runs (159 atoms): 485 to 818 s each on 16 vCPUs (AMD EPYC, Intel Xeon)."]}